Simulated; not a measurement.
{"material": "amorphous Hf₀.₇B₀.₃O₁.₈₅ on monolayer WSe₂", "family": "amorphous insulators on monolayer channels", "design": {"channel": "WSe2", "host": "Hf", "guest": "B", "share": 0.3, "nitrogen": 0}, "what": "one periodic stack of amorphous Hf₀.₇B₀.₃O₁.₈₅ and monolayer WSe₂, with two interfaces", "formula": "Hf32W12B14H8O89Se24", "method": "A stack is periodic, with one perfect trigonal prismatic sheet of 12 formula units between the two faces of a film of the insulator. The film was melted and quenched alone by the learned potential PET-MAD, with every mass set to 25 u, and four hydrogens on each face, which extra anions balance (two H₂O in an oxide). Restraints kept it within 21 Å, the anions apart, and each hydrogen on an anion near its face. That potential, with D3's dispersion, laid the sheet on the film and set the stack's height. Then r²SCAN+rVV10 relaxed its atoms for up to about eight steps at Γ, and r²SCAN at one other k-point lined up the sheet and the film's middle by the potentials at their atoms. The insulator's edges are medians over 6 cells of the glass alone, which PET-MAD quenched and r²SCAN relaxed. They are from PBE0 with 1/ε∞ of exact exchange, in one snapshot of PET-MAD's zero-point and 300 K vibrations. The sheet is cut from the 2H crystal, as r²SCAN+rVV10 relaxes that. Its edges are the free sheet's in HSE06, each moved as spin–orbit coupling moves r²SCAN's. The code is our DFT code, but for the crystal, the spin–orbit shifts and the glass's ε∞, which are VASP's.", "check_against_measurements": {"summary": "This method failed its check, against 20 barriers for holes by photoemission on MoS₂ and WS₂ of one or more layers. A change of insulator was 1.31 eV off (root mean square), where 0.5 was allowed and predicting no change gives 1.28. The values were 1.0 eV off, and the worst, one each of TiO₂ and ZnO, 2.5 eV. Three changes of channel on silica were 0.95 eV off, against 0.57. Six conduction edges by internal photoemission were from 0.4 eV too low to 1.4 eV too high. These figures are from before hydrogen was tethered to the anions in the melt. The channel's gap, which the barrier for electrons subtracts, is unchecked, as are the density, the permittivity and the bonds.", "properties": {}}, "caveats": ["The barriers rest on the dipoles of the film's faces, which the potential and the assumed amount of hydrogen set, and the standard errors leave that out. The potential feels no long-range field, and nothing keeps a film unpolarised. So a stack's barriers are for the film's middle, between faces whose own can differ by 2 eV. An insulator that is grown on a sheet may meet it quite differently, and its screening of the sheet's gap isn't included.", "A stack has a gap if r²SCAN gives it over 0.3 eV at its one k-point. The others are averaged in, and the mean is unsound if they are the majority.", "By our own rule, a cell is partly crystallised if its cations' strongest Bragg peak is over half a perfect crystal's. Glassy ones have 0.15 to 0.4 of it, and some lie between.", "The hybrid's gaps of these glasses can miss those of real films by about 2 eV either way. Silica's is 9.9 eV against a measured 8.9 (Afanas'ev and Stesmans, 2000).", "The quick quench leaves defects in some films, such as molecules of water, or silicon with under four anions."], "this_stack": {"electron_barrier_ev": 1.724, "hole_barrier_ev": 3.331, "r2scan_gap_at_one_k_point_ev": 2.296}, "mean_of_all_stacks": {"electron_barrier_ev": 1.556, "hole_barrier_ev": 3.497, "percent_with_a_gap": 100.0}, "partly_crystallised": false, "strongest_bragg_peak_of_the_cations": 0.251, "closest_pair_across_without_hydrogen": {"atoms": "Se–O", "angstrom": 3.0}, "hydrogens_on_no_anion": 0, "quench_ps": 14.1, "structure_from_learned_potential": {"lattice_angstrom": [[11.424, 0.0, 0.0], [-5.712, 9.894, 0.0], [0.0, 0.0, 25.084]], "sites_fractional": [["W", 0.1529, 0.6478, 0.0608], ["Se", 0.8196, 0.315, 0.9942], ["Se", 0.8195, 0.3144, 0.1269], ["W", 0.3194, 0.9808, 0.0606], ["Se", 0.9866, 0.6475, 0.9943], ["Se", 0.9861, 0.6484, 0.1271], ["W", 0.1534, 0.1484, 0.0605], ["Se", 0.8185, 0.8132, 0.9941], ["Se", 0.8186, 0.8135, 0.1258], ["W", 0.3189, 0.4799, 0.0616], ["Se", 0.9867, 0.1483, 0.994], ["Se", 0.9861, 0.1485, 0.126], ["W", 0.4843, 0.8124, 0.0607], ["Se", 0.1541, 0.4816, 0.9945], ["Se", 0.1521, 0.4809, 0.1274], ["W", 0.4861, 0.3143, 0.061], ["Se", 0.1531, 0.9811, 0.9942], ["Se", 0.1524, 0.9811, 0.1266], ["W", 0.6516, 0.6459, 0.0608], ["Se", 0.3202, 0.3151, 0.9944], ["Se", 0.3191, 0.3134, 0.1276], ["W", 0.82, 0.9811, 0.0601], ["Se", 0.484, 0.6448, 0.9957], ["Se", 0.486, 0.6475, 0.1276], ["W", 0.6526, 0.1486, 0.0605], ["Se", 0.3193, 0.8139, 0.9942], ["Se", 0.3194, 0.8145, 0.1272], ["W", 0.8196, 0.4811, 0.0608], ["Se", 0.4861, 0.148, 0.9943], ["Se", 0.4858, 0.1473, 0.1271], ["W", 0.9861, 0.8141, 0.0603], ["Se", 0.6529, 0.4802, 0.9944], ["Se", 0.6529, 0.4807, 0.1274], ["W", 0.9864, 0.3153, 0.0604], ["Se", 0.652, 0.9805, 0.9946], ["Se", 0.6518, 0.9797, 0.1256], ["O", 0.1501, 0.4055, 0.5643], ["O", 0.5491, 0.4559, 0.6258], ["B", 0.1787, 0.662, 0.7242], ["B", 0.4228, 0.7255, 0.8533], ["O", 0.8057, 0.1565, 0.6843], ["Hf", 0.7395, 0.6483, 0.5112], ["O", 0.9484, 0.4263, 0.2917], ["O", 0.1685, 0.6044, 0.7759], ["O", 0.3051, 0.4103, 0.4907], ["O", 0.862, 0.4234, 0.5244], ["Hf", 0.7597, 0.2219, 0.5378], ["B", 0.0746, 0.8828, 0.7933], ["Hf", 0.8888, 0.2354, 0.7678], ["O", 0.5276, 0.6991, 0.6109], ["B", 0.5241, 0.5943, 0.3708], ["Hf", 0.0469, 0.0796, 0.699], ["O", 0.3415, 0.5878, 0.8498], ["O", 0.667, 0.2296, 0.5984], ["O", 0.7643, 0.4736, 0.6526], ["O", 0.2545, 0.8519, 0.482], ["O", 0.6428, 0.8689, 0.3936], ["O", 0.064, 0.8461, 0.2802], ["O", 0.6368, 0.195, 0.4725], ["O", 0.887, 0.4473, 0.4107], ["O", 0.6396, 0.8188, 0.2537], ["B", 0.5609, 0.2698, 0.3012], ["O", 0.3241, 0.4699, 0.6395], ["Hf", 0.0196, 0.5686, 0.4643], ["O", 0.4396, 0.4975, 0.4062], ["O", 0.4493, 0.9684, 0.4193], ["O", 0.7824, 0.5268, 0.8089], ["O", 0.0978, 0.7369, 0.617], ["Hf", 0.3079, 0.1766, 0.7925], ["Hf", 0.647, 0.0281, 0.426], ["Hf", 0.6378, 0.5619, 0.7947], ["O", 0.4146, 0.821, 0.8247], ["O", 0.4563, 0.9724, 0.5442], ["Hf", 0.2268, 0.4424, 0.4214], ["Hf", 0.7788, 0.244, 0.3019], ["O", 0.247, 0.9513, 0.3451], ["O", 0.4094, 0.0779, 0.7885], ["O", 0.4653, 0.3704, 0.7823], ["O", 0.0533, 0.9037, 0.7365], ["Hf", 0.1545, 0.856, 0.6817], ["O", 0.9636, 0.9547, 0.4428], ["O", 0.1428, 0.0037, 0.8195], ["O", 0.4713, 0.2554, 0.4165], ["O", 0.104, 0.6615, 0.3251], ["O", 0.323, 0.0339, 0.6717], ["O", 0.6893, 0.0495, 0.7858], ["O", 0.9336, 0.0767, 0.7656], ["O", 0.0575, 0.1958, 0.6414], ["Hf", 0.443, 0.4081, 0.6969], ["B", 0.3506, 0.6245, 0.3358], ["O", 0.7358, 0.8191, 0.5178], ["B", 0.6814, 0.5057, 0.6233], ["O", 0.3583, 0.5216, 0.7384], ["Hf", 0.3745, 0.5355, 0.56], ["Hf", 0.0852, 0.8851, 0.4772], ["O", 0.726, 0.015, 0.6064], ["O", 0.3601, 0.7455, 0.3431], ["B", 0.1355, 0.9381, 0.3182], ["Hf", 0.6914, 0.3474, 0.4119], ["O", 0.5455, 0.0822, 0.6963], ["B", 0.4505, 0.1218, 0.6852], ["O", 0.864, 0.107, 0.4335], ["O", 0.1875, 0.9444, 0.5553], ["O", 0.0773, 0.965, 0.6357], ["O", 0.7165, 0.7646, 0.8004], ["Hf", 0.2113, 0.4573, 0.7926], ["O", 0.5392, 0.5417, 0.5272], ["Hf", 0.4719, 0.9524, 0.7656], ["O", 0.9408, 0.2121, 0.5367], ["O", 0.5465, 0.8305, 0.7239], ["Hf", 0.4126, 0.0692, 0.4862], ["O", 0.7685, 0.5965, 0.5837], ["O", 0.8962, 0.1442, 0.3209], ["O", 0.6625, 0.6748, 0.3797], ["Hf", 0.8749, 0.0122, 0.5034], ["O", 0.2434, 0.0519, 0.4425], ["O", 0.1077, 0.0397, 0.331], ["Hf", 0.2597, 0.7947, 0.5612], ["O", 0.0175, 0.9911, 0.545], ["O", 0.0748, 0.3336, 0.7302], ["O", 0.6715, 0.4863, 0.4583], ["O", 0.2395, 0.5012, 0.3446], ["O", 0.0657, 0.7464, 0.4196], ["O", 0.8231, 0.9564, 0.6791], ["O", 0.4744, 0.6262, 0.3265], ["O", 0.8282, 0.8918, 0.3433], ["O", 0.3835, 0.7023, 0.531], ["Hf", 0.1074, 0.387, 0.6494], ["O", 0.8315, 0.3661, 0.7407], ["Hf", 0.9375, 0.5534, 0.5907], ["O", 0.4299, 0.2339, 0.3105], ["O", 0.2455, 0.205, 0.7224], ["B", 0.0574, 0.3376, 0.5249], ["Hf", 0.7115, 0.2784, 0.6743], ["O", 0.9466, 0.4065, 0.6296], ["Hf", 0.2618, 0.8005, 0.3944], ["O", 0.6097, 0.5718, 0.718], ["Hf", 0.9806, 0.0852, 0.3796], ["O", 0.1052, 0.6105, 0.54], ["O", 0.5113, 0.261, 0.6885], ["O", 0.2022, 0.6137, 0.4299], ["B", 0.0296, 0.542, 0.3116], ["O", 0.6056, 0.2089, 0.266], ["O", 0.1753, 0.2437, 0.3941], ["O", 0.3909, 0.813, 0.6228], ["O", 0.9519, 0.974, 0.2265], ["O", 0.2137, 0.2867, 0.8306], ["B", 0.786, 0.0444, 0.6552], ["O", 0.6869, 0.0122, 0.5064], ["Hf", 0.5544, 0.8669, 0.5689], ["Hf", 0.4128, 0.6812, 0.6761], ["O", 0.0654, 0.3857, 0.4738], ["Hf", 0.4629, 0.3816, 0.4757], ["O", 0.6698, 0.3667, 0.3324], ["O", 0.0342, 0.7565, 0.81], ["O", 0.5301, 0.7708, 0.8897], ["O", 0.5402, 0.5461, 0.8724], ["O", 0.6998, 0.1775, 0.373], ["O", 0.2872, 0.809, 0.7233], ["Hf", 0.2997, 0.1557, 0.3711], ["O", 0.4249, 0.23, 0.5218], ["B", 0.7106, 0.8112, 0.3722], ["O", 0.761, 0.1126, 0.2397], ["B", 0.0965, 0.9729, 0.5817], ["O", 0.9921, 0.387, 0.8198], ["Hf", 0.9598, 0.5554, 0.7855], ["O", 0.9368, 0.6951, 0.5058], ["O", 0.2051, 0.5923, 0.6808], ["Hf", 0.7366, 0.9111, 0.756], ["Hf", 0.813, 0.9725, 0.2701], ["O", 0.046, 0.655, 0.7156], ["H", 0.9943, 0.9211, 0.2355], ["H", 0.0805, 0.7704, 0.2833], ["H", 0.569, 0.7442, 0.274], ["H", 0.6821, 0.0839, 0.2176], ["H", 0.1335, 0.2218, 0.8494], ["H", 0.4478, 0.5346, 0.8668], ["H", 0.5843, 0.6361, 0.8886], ["H", 0.5857, 0.8674, 0.8875]]}, "structure_after_r2scan": {"lattice_angstrom": [[11.424, 0.0, 0.0], [-5.712, 9.894, 0.0], [0.0, 0.0, 25.084]], "sites_fractional": [["W", 0.0925, 0.6119, 0.0566], ["Se", 0.7587, 0.279, 0.99], ["Se", 0.7596, 0.2794, 0.1235], ["W", 0.2595, 0.9448, 0.0562], ["Se", 0.9254, 0.6115, 0.99], ["Se", 0.9261, 0.6125, 0.1233], ["W", 0.0923, 0.1112, 0.0566], ["Se", 0.7582, 0.7778, 0.9902], ["Se", 0.7594, 0.7784, 0.1235], ["W", 0.2581, 0.444, 0.0576], ["Se", 0.9256, 0.1117, 0.99], ["Se", 0.9262, 0.1128, 0.1228], ["W", 0.4247, 0.7775, 0.057], ["Se", 0.0929, 0.4451, 0.9902], ["Se", 0.0912, 0.445, 0.1236], ["W", 0.4254, 0.2781, 0.0572], ["Se", 0.0924, 0.9448, 0.9897], ["Se", 0.0935, 0.9446, 0.1226], ["W", 0.592, 0.6115, 0.0572], ["Se", 0.2591, 0.2786, 0.9904], ["Se", 0.2582, 0.2769, 0.1239], ["W", 0.7593, 0.9451, 0.0569], ["Se", 0.4236, 0.6093, 0.9914], ["Se", 0.4253, 0.6113, 0.1241], ["W", 0.5924, 0.1132, 0.057], ["Se", 0.2594, 0.7778, 0.9897], ["Se", 0.2585, 0.7784, 0.1234], ["W", 0.7591, 0.4453, 0.057], ["Se", 0.4262, 0.1126, 0.99], ["Se", 0.4249, 0.1111, 0.1236], ["W", 0.9256, 0.7785, 0.0565], ["Se", 0.5922, 0.4448, 0.9907], ["Se", 0.5923, 0.4448, 0.1238], ["W", 0.9253, 0.2787, 0.0565], ["Se", 0.5919, 0.9462, 0.9911], ["Se", 0.592, 0.9452, 0.1232], ["O", 0.1669, 0.4165, 0.5663], ["O", 0.5637, 0.4655, 0.6257], ["B", 0.1938, 0.6707, 0.7239], ["B", 0.435, 0.7341, 0.8555], ["O", 0.8229, 0.1656, 0.6853], ["Hf", 0.7555, 0.6573, 0.5112], ["O", 0.9596, 0.4313, 0.2937], ["O", 0.1834, 0.6127, 0.7749], ["O", 0.3209, 0.4184, 0.4926], ["O", 0.8785, 0.4342, 0.5262], ["Hf", 0.7762, 0.233, 0.5381], ["B", 0.0929, 0.895, 0.7939], ["Hf", 0.9061, 0.2465, 0.7699], ["O", 0.5414, 0.709, 0.6126], ["B", 0.5363, 0.6026, 0.3713], ["Hf", 0.0642, 0.0909, 0.7007], ["O", 0.3408, 0.6011, 0.8528], ["O", 0.6858, 0.2399, 0.5992], ["O", 0.7787, 0.4837, 0.6536], ["O", 0.2691, 0.8619, 0.4831], ["O", 0.6569, 0.8783, 0.3937], ["O", 0.0773, 0.8536, 0.2813], ["O", 0.6539, 0.2053, 0.4726], ["O", 0.9024, 0.4554, 0.4129], ["O", 0.6527, 0.8168, 0.2574], ["B", 0.5737, 0.2769, 0.3021], ["O", 0.3396, 0.4773, 0.6419], ["Hf", 0.0356, 0.58, 0.4656], ["O", 0.4531, 0.5078, 0.4077], ["O", 0.4647, 0.978, 0.4204], ["O", 0.8001, 0.5439, 0.8047], ["O", 0.1147, 0.749, 0.6176], ["Hf", 0.3269, 0.1899, 0.7943], ["Hf", 0.6624, 0.0376, 0.4266], ["Hf", 0.6531, 0.5763, 0.7936], ["O", 0.4406, 0.8381, 0.8277], ["O", 0.4728, 0.9819, 0.5441], ["Hf", 0.2415, 0.4508, 0.4233], ["Hf", 0.7909, 0.2479, 0.3014], ["O", 0.2607, 0.961, 0.3462], ["O", 0.4269, 0.0898, 0.7887], ["O", 0.4844, 0.3829, 0.7823], ["O", 0.07, 0.9145, 0.7372], ["Hf", 0.1716, 0.8667, 0.6829], ["O", 0.9812, 0.9674, 0.4435], ["O", 0.1607, 0.0164, 0.8196], ["O", 0.4861, 0.2637, 0.4179], ["O", 0.1154, 0.6675, 0.3266], ["O", 0.3402, 0.0443, 0.6735], ["O", 0.7065, 0.0621, 0.7871], ["O", 0.9507, 0.0875, 0.7668], ["O", 0.0747, 0.2055, 0.6426], ["Hf", 0.4583, 0.4179, 0.6972], ["B", 0.3613, 0.6313, 0.3369], ["O", 0.7528, 0.8287, 0.5171], ["B", 0.696, 0.5142, 0.6233], ["O", 0.3745, 0.5354, 0.741], ["Hf", 0.3921, 0.5444, 0.5623], ["Hf", 0.1005, 0.8963, 0.4784], ["O", 0.741, 0.0221, 0.6078], ["O", 0.3731, 0.7535, 0.3436], ["B", 0.1488, 0.9466, 0.3189], ["Hf", 0.7067, 0.3565, 0.4115], ["O", 0.5641, 0.0947, 0.6978], ["B", 0.4682, 0.1332, 0.6866], ["O", 0.8788, 0.1176, 0.4339], ["O", 0.2046, 0.9564, 0.556], ["O", 0.095, 0.9762, 0.6367], ["O", 0.7289, 0.7778, 0.8017], ["Hf", 0.2286, 0.4697, 0.7955], ["O", 0.5565, 0.5537, 0.5278], ["Hf", 0.4902, 0.9644, 0.7671], ["O", 0.9573, 0.2225, 0.5382], ["O", 0.5645, 0.8448, 0.724], ["Hf", 0.4288, 0.0805, 0.4868], ["O", 0.7836, 0.6041, 0.5836], ["O", 0.9062, 0.1491, 0.3202], ["O", 0.6747, 0.6831, 0.3795], ["Hf", 0.8915, 0.0221, 0.504], ["O", 0.2595, 0.0626, 0.4437], ["O", 0.1206, 0.0481, 0.3319], ["Hf", 0.2759, 0.8042, 0.5619], ["O", 0.0325, 0.0006, 0.5463], ["O", 0.0914, 0.3429, 0.7318], ["O", 0.6878, 0.4958, 0.4587], ["O", 0.2499, 0.5088, 0.3465], ["O", 0.0815, 0.7575, 0.4206], ["O", 0.8411, 0.966, 0.6799], ["O", 0.4842, 0.6311, 0.3271], ["O", 0.8428, 0.9002, 0.344], ["O", 0.3991, 0.7098, 0.5324], ["Hf", 0.1233, 0.3959, 0.6515], ["O", 0.8511, 0.3774, 0.741], ["Hf", 0.954, 0.5643, 0.5925], ["O", 0.4436, 0.2443, 0.3122], ["O", 0.2632, 0.2164, 0.7242], ["B", 0.0742, 0.3481, 0.527], ["Hf", 0.7295, 0.2891, 0.6752], ["O", 0.9627, 0.4169, 0.6313], ["Hf", 0.2768, 0.8102, 0.3953], ["O", 0.6218, 0.5863, 0.7171], ["Hf", 0.9929, 0.0936, 0.3792], ["O", 0.1206, 0.6201, 0.5412], ["O", 0.5283, 0.2725, 0.6889], ["O", 0.218, 0.6247, 0.4314], ["B", 0.0407, 0.5475, 0.3133], ["O", 0.6153, 0.2131, 0.2672], ["O", 0.1881, 0.2526, 0.3949], ["O", 0.4072, 0.8252, 0.6235], ["O", 0.9575, 0.9735, 0.2254], ["O", 0.2397, 0.3027, 0.8341], ["B", 0.8031, 0.0534, 0.6563], ["O", 0.7038, 0.0225, 0.5071], ["Hf", 0.5702, 0.8775, 0.5695], ["Hf", 0.4289, 0.6938, 0.6781], ["O", 0.0826, 0.3959, 0.4759], ["Hf", 0.4798, 0.3919, 0.4767], ["O", 0.6835, 0.3749, 0.3328], ["O", 0.0548, 0.7688, 0.8104], ["O", 0.5439, 0.7636, 0.8903], ["O", 0.5613, 0.5567, 0.872], ["O", 0.714, 0.1857, 0.3731], ["O", 0.3048, 0.8176, 0.7236], ["Hf", 0.3126, 0.165, 0.3721], ["O", 0.4452, 0.2423, 0.5232], ["B", 0.7242, 0.8199, 0.3721], ["O", 0.7627, 0.1102, 0.24], ["B", 0.1125, 0.9831, 0.5828], ["O", 0.0085, 0.3974, 0.8215], ["Hf", 0.9777, 0.5671, 0.7861], ["O", 0.9536, 0.7055, 0.5068], ["O", 0.2205, 0.602, 0.6804], ["Hf", 0.7537, 0.9243, 0.7567], ["Hf", 0.822, 0.9753, 0.2696], ["O", 0.0619, 0.6658, 0.7155], ["H", 0.0021, 0.9217, 0.2326], ["H", 0.0936, 0.7777, 0.2845], ["H", 0.5774, 0.7437, 0.2765], ["H", 0.6825, 0.0836, 0.2187], ["H", 0.1663, 0.2451, 0.8576], ["H", 0.466, 0.491, 0.8757], ["H", 0.5666, 0.6453, 0.8831], ["H", 0.6175, 0.855, 0.8864]]}, "definitions": "The barrier for holes is the channel's valence edge less the insulator's, and that for electrons is the insulator's conduction edge less the channel's. By our own rule, the glass's valence edge passes over one filled level for every 20 anions, which in oxides usually puts it 0.2 to 0.7 eV under the highest, and with nitrogen can put it further. Its conduction edge passes over up to as many empty levels that are spread over fewer than ten atoms.", "run_times": ["r²SCAN and HSE06 on the channel in our DFT code, 2 runs (3 to 12 atoms): 24 to 45 s each on 16 vCPUs (AMD EPYC, Intel Xeon).", "melt, quench and vibrations of the glass with PET-MAD, 6 runs (114 atoms): 2,538 to 2,713 s each on 4 vCPUs (AMD EPYC).", "r²SCAN relaxation of the glass in our DFT code, 6 runs (114 atoms): 170 to 969 s each on 16 vCPUs (AMD EPYC, Intel Xeon).", "levels of the glass in our DFT code, once with HSE06 and twice with dielectric-dependent PBE0, 6 runs (114 atoms): 505 to 909 s each on 16 vCPUs (AMD EPYC, Intel Xeon).", "melt and quench of the film with PET-MAD, 16 runs (143 atoms): 2,099 to 2,759 s each on 4 vCPUs (AMD EPYC).", "relaxation of the sheet on the film with PET-MAD and D3, 16 runs (179 atoms): 391 to 828 s each on 4 vCPUs (AMD EPYC, Intel Xeon).", "r²SCAN+rVV10 relaxation of the stack in our DFT code, 16 runs (179 atoms): 109 to 521 s each on 16 vCPUs (AMD EPYC, Intel Xeon)."]}